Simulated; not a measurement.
{"formula": "Fe6ZnGe6", "space_group": "P6/mmm", "property": "optical response and colour of a metal", "method": {"name": "r²SCAN", "program": "dft", "known_error": "In our tests on 21 metals, its reflectance near 633 nm missed the measured one by 4 percentage points in the median, but by 19 to 28 in copper, TiN and AuAl₂, and in an earlier test by 38 in VN."}, "notes": ["The spectrum is that of independent particles, without local fields or spin–orbit coupling. The free electrons' damping isn't calculated, but taken as 0.1 eV. The transitions between bands are smeared by 0.1 eV, and their lifetimes, which would smooth peaks and dips, are left out.", "A reflectance is a flat surface's at normal incidence, and the colour is that of its mirror reflection in daylight. They and ε are means over polarisations. The film is free-standing and has that mean ε, and the sunlight is AM1.5G. The sphere is far smaller than the wavelength, and a value for a range is a mean over photon energy.", "These are the figures of the magnetic order that is given, and can change much with that order. The plasma energy and colour can be far off if the moments are false.", "The lowest plasmon is taken as the first energy at which ε₁ rises through zero with an ε₂ under 2, or under 5 if that zero is sharp. The strongest peak of energy loss can lie far higher. Over 8 eV ε₁ often grazes zero, so the plasmon can be many eV wide, and another zero could have counted. Its energy hasn't been tested against measurement.", "The remaining notes are on the crystal's structure and ground state.", "r²SCAN puts the magnetic metals Cr, Fe and Co too low in energy beside many of their compounds, so one that has been made can seem unstable, most of all where that element is among its competing phases.", "r²SCAN can give a metal moments that are too large, or that the real one lacks, and can choose the wrong order."], "structure": {"cell": {"a": 5.078, "c": 8.081}, "sites": [["Fe", "6i", 0.5, 0, 0.2497], ["Zn", "1a", 0, 0, 0], ["Ge", "2c", "1/3", "2/3", 0], ["Ge", "2d", "1/3", "2/3", 0.5], ["Ge", "2e", 0, 0, 0.3266]], "relaxed_in": "r²SCAN", "starting_structure": "a guess, made by putting other elements into another crystal's structure, and relaxing or resizing it with learned potentials"}, "values": {"unscreened_plasma_energy_of_free_electrons_eV": 2.37, "least_unscreened_plasma_energy_over_polarisations_eV": 1.84, "polarisation_of_plasmon_and_onset": "across c", "lowest_plasmon_eV": 17.96, "interband_onset_eV": null, "reflectance_percent": {"450 nm": 52, "550 nm": 55, "633 nm": 55, "650 nm": 56}, "permittivity_at_633_nm": {"ε1": 0.33, "ε2": 25}, "interband_ε2": {"0.5 eV": 70, "0.75 eV": 53, "1 eV": 40, "1.25 eV": 38, "1.5 eV": 38, "2 eV": 24, "3 eV": 18, "5 eV": 13}, "colour_CIELAB": {"L*": 79, "a*": -1, "b*": 2, "C*": 3}, "sunlight_absorbed_by_an_opaque_piece_percent": 42, "daylight_through_a_10_nm_film_percent": 19, "width_of_hyperbolic_range_eV": 0.0, "absorption_of_a_small_sphere_in_water_um2_per_um3": {"400 to 700 nm": 11, "700 to 1350 nm": 3.8}, "mean_interband_ε2_from_800_to_2500_nm": 46}, "ground_state": {"method": "r²SCAN", "program": "dft", "energy_above_hull_meV_per_atom": 96, "magnetic_order": "antiferromagnetic"}, "notes_on_the_results": {"notes": ["The free electrons' plasma energy is 2.37 eV (2.6 across c and 1.8 along c). The plasmon is given for light polarised across c, where the crystal conducts best. That polarisation's ε₁ first rises through zero at 0.29 eV, but with an ε₂ of 86 that is too damped to count as a plasmon. The lowest zero that is sharp, or has little loss, is the plasmon at 17.96 eV.", "For light polarised across c, the ε₂ of the transitions between bands is already over 1 at 0.3 eV, the lowest energy that is looked at, so no onset is given. A clear window, in which it stays under 1 just above the plasmon, is looked for only where the plasmon lies under 5 eV.", "At 633 nm, by axis, ε is 5.7 + 19i across c and −10 + 37i along c. Depending on the polarisation, it reflects 49% across c and 68% along c, a contrast of 19 points.", "The absorption of a small sphere of it in water has no strong, clear peak between 0.5 and 5 eV, but rises to 43 μm² per μm³ by 5 eV. The sphere's plasmon needs ε₁ near −3.5 and a small ε₂.", "From 1.72 eV to 3.89 eV, ε₁ is negative for one polarisation and positive for another, and that is the widest of several such stretches. But to count as hyperbolic it has to be larger in size than ε₂ in both, and no such range is 0.05 eV wide. Within that stretch it comes nearest at 2.04 eV, where ε is 6.9 + 19i across c and −10 + 33i along c."]}, "run_times": {"this_property": ["r²SCAN single point with independent-particle optics (13 atoms, 600 k-points, 184 bands, k·p interpolation between the k-points, spin-polarised): 2.2 min on 16 vCPUs (Intel Xeon)."]}}